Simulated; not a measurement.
{"formula": "BaPdO2", "space_group": "Cmcm", "property": "effective masses", "method": {"name": "r²SCAN without spin–orbit coupling or phonons, as the bare bands' conductivity masses, averaged over each edge's carriers at 300 K", "program": "The DFT code and BoltzTraP2 26.3.1", "known_error": "We have no test on the edges of a gap that may lie between d levels, whose masses depend strongly on the functional."}, "notes": ["A carrier's mass is the harmonic mean over directions.", "The distance to the next band is the least at one k-point, among the states within 0.1 eV of the edge.", "Coordinates of k are in the reciprocal axes of the conventional cell.", "The remaining notes are on the crystal's structure and ground state.", "In our tests on compounds of Rh, Ir, Pd, Pt or Au with oxygen or a halogen, the gap in r²SCAN was typically 30 to 50% narrower than HSE06's, which may itself be too wide."], "caution": "Some of these results are doubtful; see the notes after them.", "values": {"electron_mass_mₑ": 2.1, "electron_masses_by_direction_mₑ": {"along c": 0.9, "along a": 3.4, "along b": 21}, "electron_density_of_states_mass_mₑ": 5.2, "effective_density_of_conduction_states_at_300_K_per_cm3": 3e+20, "conduction_bottom_at": "zone-boundary point k = (0, 0, 0.5)", "distance_to_the_next_conduction_band_eV": 0.0, "hole_mass_mₑ": 2.9, "hole_masses_by_direction_mₑ": {"along c": 1.5, "along a": 3.6, "along b": 9.1}, "hole_density_of_states_mass_mₑ": 6.2, "effective_density_of_valence_states_at_300_K_per_cm3": 3.8e+20, "valence_top_at": "near k = (0.4, 0, 0)", "distance_to_the_next_valence_band_eV": 0.01}, "structure": {"cell": {"a": 4.553, "b": 11.133, "c": 5.998}, "sites": [["Ba", "4c", 0, 0.1889, 0.25], ["Pd", "4c", 0, 0.4938, 0.25], ["O", "8f", 0, 0.376, 0.5103]], "relaxed_in": "r²SCAN", "starting_structure": "a calculated one, made by putting other elements into a structure from the Materials Project or the Crystallography Open Database and relaxing it with the learned potential PET-OMat"}, "ground_state": {"method": "r²SCAN", "program": "dft", "energy_above_hull_meV_per_atom": 21, "magnetic_order": "none"}, "notes_on_the_results": {"notes": ["Two bands meet at the conduction bottom.", "The gap of these bands, 1.91 eV, is well under HSE06's with spin–orbit coupling, 3.39, so their edges may be other states than the real ones, or have other shapes.", "The remaining notes are on the crystal's structure and ground state.", "The crystal lies 21 meV per atom above another structure of this formula, one from our own calculations in space group Pnma."]}, "run_times": {"this_property": ["r²SCAN single point with band energies, 3 runs (8 atoms, 72 k-points): from 7 s (bands at 2 k-points) to 18 s (bands at 105 k-points) on 4 vCPUs (AMD EPYC), summing to 37 s.", "r²SCAN single point with band energies, 4 runs (8 atoms, 72 k-points): from 7 s to 13 s (both of those: bands at 320 k-points) on 16 vCPUs (AMD EPYC), summing to 38 s.", "BoltzTraP2, band interpolation and Boltzmann transport (8 atoms, 4 bands, 678 irreducible k-points): 31 s on 4 vCPUs (AMD EPYC).", "Together these used 15 vCPU-minutes."]}}